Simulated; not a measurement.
{"series": "recombinative desorption, as the site's atoms change (reaction: Br* + H* → HBr(g); crystal: Si; face: (001)-2×1; cover of the other sites: none; site: the two atoms of one dimer)", "what_changes": "the site's atoms", "about": "These values are gathered from the members' own records, and the series may have further members that aren't given here. A pair of members is compared in the methods that have both. The methods disagree on it if two put it in opposite orders, each by more than any stated margin, and it's otherwise too close to tell if one is within that margin. Signs are counted likewise. A percentage is null where the mean size is within the margin. Agreement between methods doesn't show that they're right.", "quantities": [{"quantity": "the largest rise on the whole way from the reactants to the products, any desorption included, in eV", "methods_and_checks": ["Plane-wave PAW DFT on slabs in the DFT code, with no zero-point terms. A learned potential proposed the structures, r²SCAN+rVV10 converged them, and any other method is a single point on those. This sort of step missed our check against measurements. Against 6 measured barriers to the desorption of H₂ from Si, Ge and diamond, and of HCl and HBr from Ge, with zero-point terms added and the lowest of our mechanisms for each, r²SCAN+rVV10 was off by 0.33 eV on average (15% of their mean size), and too high in 4. On the same structures the error was 0.34 eV (15%) in HSE06-D3(BJ), 0.43 eV (19%) in rev-vdW-DF2, 0.49 eV (21%) in RPBE. Of 8 differences over 0.3 eV between those cases, r²SCAN+rVV10 had the right sign in 8, and was off by 0.63 eV (39%) on average. Most of the references rest on desorption peaks with an assumed prefactor, and are uncertain by about 15%. The largest misses, on diamond, are each for one mechanism. RPBE has no dispersion term, so can put a state that dispersion binds, as it does a large adsorbed molecule, far too high. The methods' agreement is therefore also counted without it."], "members": [{"member": "at the two atoms of one dimer (Ge–Br and Ge–H)", "note": "No saddle was found.", "r²SCAN+rVV10": 2.16, "HSE06-D3(BJ)": 2.17, "rev-vdW-DF2": 1.84, "RPBE": 1.47}, {"member": "at the two atoms of one dimer (Si–Br and Ge–H)", "note": "No saddle was found. Its own record lists a doubt.", "r²SCAN+rVV10": 2.55, "HSE06-D3(BJ)": 2.54, "rev-vdW-DF2": 2.23, "RPBE": 1.87}, {"member": "at the two atoms of one dimer (Si–Br and Si–H)", "note": "No saddle was found. Its own record lists a doubt.", "r²SCAN+rVV10": 3.0, "HSE06-D3(BJ)": 2.97, "rev-vdW-DF2": 2.73, "RPBE": 2.36}], "agreement": {"margin": 0.03, "all methods but RPBE": {"on_each_member's_sign": {"agree": 3, "disagree": 0}, "on_each_pair's_order": {"agree": 3, "disagree": 0}}, "all methods": {"on_each_member's_sign": {"agree": 3, "disagree": 0}, "on_each_pair's_order": {"agree": 3, "disagree": 0}}, "HSE06-D3(BJ) against r²SCAN+rVV10": {"on_each_member's_sign": {"agree": 3, "disagree": 0}, "on_each_pair's_order": {"agree": 3, "disagree": 0}, "mean_difference": -0.01, "mean_absolute_difference_as_percent_of_the_mean_size": 0.6, "mean_absolute_difference_in_changes_between_members_as_percent_of_their_mean_size": 4.8}, "rev-vdW-DF2 against r²SCAN+rVV10": {"on_each_member's_sign": {"agree": 3, "disagree": 0}, "on_each_pair's_order": {"agree": 3, "disagree": 0}, "mean_difference": -0.303, "mean_absolute_difference_as_percent_of_the_mean_size": 11.8, "mean_absolute_difference_in_changes_between_members_as_percent_of_their_mean_size": 6.0}, "RPBE against r²SCAN+rVV10": {"on_each_member's_sign": {"agree": 3, "disagree": 0}, "on_each_pair's_order": {"agree": 3, "disagree": 0}, "mean_difference": -0.67, "mean_absolute_difference_as_percent_of_the_mean_size": 26.1, "mean_absolute_difference_in_changes_between_members_as_percent_of_their_mean_size": 6.0}}}, {"quantity": "the reaction energy, in eV", "methods_and_checks": ["Plane-wave PAW DFT on slabs in the DFT code, with no zero-point terms. A learned potential proposed the structures, r²SCAN+rVV10 converged them, and any other method is a single point on those. This sort of step missed our check against measurements. Against 6 measured barriers to the desorption of H₂ from Si, Ge and diamond, and of HCl and HBr from Ge, with zero-point terms added and the lowest of our mechanisms for each, r²SCAN+rVV10 was off by 0.33 eV on average (15% of their mean size), and too high in 4. On the same structures the error was 0.34 eV (15%) in HSE06-D3(BJ), 0.43 eV (19%) in rev-vdW-DF2, 0.49 eV (21%) in RPBE. Of 8 differences over 0.3 eV between those cases, r²SCAN+rVV10 had the right sign in 8, and was off by 0.63 eV (39%) on average. Most of the references rest on desorption peaks with an assumed prefactor, and are uncertain by about 15%. The largest misses, on diamond, are each for one mechanism. RPBE has no dispersion term, so can put a state that dispersion binds, as it does a large adsorbed molecule, far too high. The methods' agreement is therefore also counted without it."], "members": [{"member": "at the two atoms of one dimer (Ge–Br and Ge–H)", "r²SCAN+rVV10": 2.16, "HSE06-D3(BJ)": 2.17, "rev-vdW-DF2": 1.84, "RPBE": 1.47}, {"member": "at the two atoms of one dimer (Si–Br and Ge–H)", "note": "Its own record lists a doubt.", "r²SCAN+rVV10": 2.55, "HSE06-D3(BJ)": 2.54, "rev-vdW-DF2": 2.23, "RPBE": 1.87}, {"member": "at the two atoms of one dimer (Si–Br and Si–H)", "note": "Its own record lists a doubt.", "r²SCAN+rVV10": 3.0, "HSE06-D3(BJ)": 2.97, "rev-vdW-DF2": 2.73, "RPBE": 2.36}], "agreement": {"margin": 0.03, "all methods but RPBE": {"on_each_member's_sign": {"agree": 3, "disagree": 0}, "on_each_pair's_order": {"agree": 3, "disagree": 0}}, "all methods": {"on_each_member's_sign": {"agree": 3, "disagree": 0}, "on_each_pair's_order": {"agree": 3, "disagree": 0}}, "HSE06-D3(BJ) against r²SCAN+rVV10": {"on_each_member's_sign": {"agree": 3, "disagree": 0}, "on_each_pair's_order": {"agree": 3, "disagree": 0}, "mean_difference": -0.01, "mean_absolute_difference_as_percent_of_the_mean_size": 0.6, "mean_absolute_difference_in_changes_between_members_as_percent_of_their_mean_size": 4.8}, "rev-vdW-DF2 against r²SCAN+rVV10": {"on_each_member's_sign": {"agree": 3, "disagree": 0}, "on_each_pair's_order": {"agree": 3, "disagree": 0}, "mean_difference": -0.303, "mean_absolute_difference_as_percent_of_the_mean_size": 11.8, "mean_absolute_difference_in_changes_between_members_as_percent_of_their_mean_size": 6.0}, "RPBE against r²SCAN+rVV10": {"on_each_member's_sign": {"agree": 3, "disagree": 0}, "on_each_pair's_order": {"agree": 3, "disagree": 0}, "mean_difference": -0.67, "mean_absolute_difference_as_percent_of_the_mean_size": 26.1, "mean_absolute_difference_in_changes_between_members_as_percent_of_their_mean_size": 6.0}}}]}